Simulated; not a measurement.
{"series": "On surfaces of ZrF₄, Hacac hands one acac to a metal atom, and leaves with one of the surface's halogen atoms", "what_changes": "the face or the site", "about": "These values are gathered from the members' own records, and the series may have further members that aren't given here. A pair of members is compared in the methods that have both. The methods disagree on it if two put it in opposite orders, each by more than any stated margin, and it's otherwise too close to tell if one is within that margin. Signs are counted likewise. A percentage is null where the mean size is within the margin. Agreement between methods doesn't show that they're right.", "quantities": [{"quantity": "the barrier from the lowest earlier minimum on the surface to the saddle, in eV", "methods_and_checks": ["A model of a step in thermal atomic layer etching. Materials and reagents are varied systematically, so this pair needn't be a known or workable etch. A star marks what is bound to the surface. Each gas is the one written molecule, though some would condense or form dimers, as those of Al and Ga do strongly. Plane-wave PAW DFT on slabs in the DFT code, with no zero-point terms. A learned potential proposed the structures, r²SCAN+rVV10 converged them, and any other method is a single point on those. This sort missed our check against the temperatures at which chlorosilanes begin to exchange Cl for F on fluoride powders, which tests only an order. Over 14 cases, the path's highest point over the free reagent in r²SCAN+rVV10 put 16 of 22 like pairs (73%) in the measured order, where the mark was 75% and chance gives 50%. No other reagent or sort of surface was tested. Si(CH₃)₄, which doesn't react, lay above SiCl₄ on 5 of the 5 fluorides that have both values, where the mark was 5 of 6. No single step's measured barrier was found. RPBE has no dispersion term, so can put a state that dispersion binds, as it does a large adsorbed molecule, far too high. The methods' agreement is therefore also counted without it. A search with twice the effort and another seed led DFT to a highest saddle or a product over 0.1 eV lower in 8 of 28 repeated cases (by up to 1.19 eV), and to another sort of outcome in 3. On bare oxides alone, it found a lower one in 4 of 7. "], "members": [{"member": "β-ZrF₄(-111)", "note": "F* + Hacac → acac* + HF. acac is acetylacetonate. H goes to a terminal F of the same Zr atom. In r²SCAN+rVV10 this path's own products lie 0.2 eV above the saddle. No path was converged up to one of its minima, so a higher saddle may lie there. Its own record lists a doubt. It counts from the gas bound at another site.", "r²SCAN+rVV10": 0.98, "HSE06-D3(BJ)": 1.06, "rev-vdW-DF2": 0.99, "RPBE": 1.07, "ωB97M-V": 1.07}, {"member": "β-ZrF₄(100)", "note": "F* + Hacac → acac* + HF. acac is acetylacetonate. H goes to a terminal F of the same Zr atom. In r²SCAN+rVV10 this path's own products lie 0.3 eV above the saddle. Its own record lists a doubt.", "r²SCAN+rVV10": 0.65, "HSE06-D3(BJ)": 0.67, "rev-vdW-DF2": 0.61, "RPBE": 0.68, "ωB97M-V": 0.7}, {"member": "β-ZrF₄(100) with one added ZrF₄ unit", "note": "F* + Hacac → acac* + HF. acac is acetylacetonate. H goes to a terminal F that isn't bonded to that Zr atom. The path also pulls the metal atom from its site. The path starts after a move of one of the surface's F, whose barrier is unknown. In r²SCAN+rVV10 this path's own products lie 0.5 eV above the saddle. No path was converged up to one of its minima, so a higher saddle may lie there. Its path's highest saddle is another motion's."}], "agreement": {"margin": 0.03, "all methods but RPBE": {"on_each_member's_sign": {"agree": 2, "disagree": 0}, "on_each_pair's_order": {"agree": 1, "disagree": 0}}, "all methods": {"on_each_member's_sign": {"agree": 2, "disagree": 0}, "on_each_pair's_order": {"agree": 1, "disagree": 0}}, "HSE06-D3(BJ) against r²SCAN+rVV10": {"on_each_member's_sign": {"agree": 2, "disagree": 0}, "on_each_pair's_order": {"agree": 1, "disagree": 0}, "mean_difference": 0.05, "mean_absolute_difference_as_percent_of_the_mean_size": 6.1, "mean_absolute_difference_in_changes_between_members_as_percent_of_their_mean_size": 18.2}, "rev-vdW-DF2 against r²SCAN+rVV10": {"on_each_member's_sign": {"agree": 2, "disagree": 0}, "on_each_pair's_order": {"agree": 1, "disagree": 0}, "mean_difference": -0.015, "mean_absolute_difference_as_percent_of_the_mean_size": 3.1, "mean_absolute_difference_in_changes_between_members_as_percent_of_their_mean_size": 15.2}, "ωB97M-V against r²SCAN+rVV10": {"on_each_member's_sign": {"agree": 2, "disagree": 0}, "on_each_pair's_order": {"agree": 1, "disagree": 0}, "mean_difference": 0.07, "mean_absolute_difference_as_percent_of_the_mean_size": 8.6, "mean_absolute_difference_in_changes_between_members_as_percent_of_their_mean_size": 12.1}, "RPBE against r²SCAN+rVV10": {"on_each_member's_sign": {"agree": 2, "disagree": 0}, "on_each_pair's_order": {"agree": 1, "disagree": 0}, "mean_difference": 0.06, "mean_absolute_difference_as_percent_of_the_mean_size": 7.4, "mean_absolute_difference_in_changes_between_members_as_percent_of_their_mean_size": 18.2}}}, {"quantity": "the saddle's energy from the gas, in eV", "methods_and_checks": ["A model of a step in thermal atomic layer etching. Materials and reagents are varied systematically, so this pair needn't be a known or workable etch. A star marks what is bound to the surface. Each gas is the one written molecule, though some would condense or form dimers, as those of Al and Ga do strongly. Plane-wave PAW DFT on slabs in the DFT code, with no zero-point terms. A learned potential proposed the structures, r²SCAN+rVV10 converged them, and any other method is a single point on those. This sort missed our check against the temperatures at which chlorosilanes begin to exchange Cl for F on fluoride powders, which tests only an order. Over 14 cases, the path's highest point over the free reagent in r²SCAN+rVV10 put 16 of 22 like pairs (73%) in the measured order, where the mark was 75% and chance gives 50%. No other reagent or sort of surface was tested. Si(CH₃)₄, which doesn't react, lay above SiCl₄ on 5 of the 5 fluorides that have both values, where the mark was 5 of 6. No single step's measured barrier was found. RPBE has no dispersion term, so can put a state that dispersion binds, as it does a large adsorbed molecule, far too high. The methods' agreement is therefore also counted without it. A search with twice the effort and another seed led DFT to a highest saddle or a product over 0.1 eV lower in 8 of 28 repeated cases (by up to 1.19 eV), and to another sort of outcome in 3. On bare oxides alone, it found a lower one in 4 of 7. "], "members": [{"member": "β-ZrF₄(-111)", "note": "F* + Hacac → acac* + HF. acac is acetylacetonate. H goes to a terminal F of the same Zr atom. In r²SCAN+rVV10 this path's own products lie 0.2 eV above the saddle. No path was converged up to one of its minima, so a higher saddle may lie there. Its own record lists a doubt.", "r²SCAN+rVV10": -0.59, "HSE06-D3(BJ)": -0.4, "rev-vdW-DF2": -0.3, "RPBE": 0.95, "ωB97M-V": -0.54}, {"member": "β-ZrF₄(100)", "note": "F* + Hacac → acac* + HF. acac is acetylacetonate. H goes to a terminal F of the same Zr atom. In r²SCAN+rVV10 this path's own products lie 0.3 eV above the saddle. Its own record lists a doubt.", "r²SCAN+rVV10": -1.29, "HSE06-D3(BJ)": -1.07, "rev-vdW-DF2": -0.95, "RPBE": 0.43, "ωB97M-V": -1.29}, {"member": "β-ZrF₄(100) with one added ZrF₄ unit", "note": "F* + Hacac → acac* + HF. acac is acetylacetonate. H goes to a terminal F that isn't bonded to that Zr atom. The path also pulls the metal atom from its site. The path starts after a move of one of the surface's F, whose barrier is unknown. In r²SCAN+rVV10 this path's own products lie 0.5 eV above the saddle. No path was converged up to one of its minima, so a higher saddle may lie there. Its path's highest saddle is another motion's."}], "agreement": {"margin": 0.03, "all methods but RPBE": {"on_each_member's_sign": {"agree": 2, "disagree": 0}, "on_each_pair's_order": {"agree": 1, "disagree": 0}}, "all methods": {"on_each_member's_sign": {"agree": 0, "disagree": 2}, "on_each_pair's_order": {"agree": 1, "disagree": 0}}, "HSE06-D3(BJ) against r²SCAN+rVV10": {"on_each_member's_sign": {"agree": 2, "disagree": 0}, "on_each_pair's_order": {"agree": 1, "disagree": 0}, "mean_difference": 0.205, "mean_absolute_difference_as_percent_of_the_mean_size": 21.8, "mean_absolute_difference_in_changes_between_members_as_percent_of_their_mean_size": 4.3}, "rev-vdW-DF2 against r²SCAN+rVV10": {"on_each_member's_sign": {"agree": 2, "disagree": 0}, "on_each_pair's_order": {"agree": 1, "disagree": 0}, "mean_difference": 0.315, "mean_absolute_difference_as_percent_of_the_mean_size": 33.5, "mean_absolute_difference_in_changes_between_members_as_percent_of_their_mean_size": 7.1}, "ωB97M-V against r²SCAN+rVV10": {"on_each_member's_sign": {"agree": 2, "disagree": 0}, "on_each_pair's_order": {"agree": 1, "disagree": 0}, "mean_difference": 0.025, "mean_absolute_difference_as_percent_of_the_mean_size": 2.7, "mean_absolute_difference_in_changes_between_members_as_percent_of_their_mean_size": 7.1}, "RPBE against r²SCAN+rVV10": {"on_each_member's_sign": {"agree": 0, "disagree": 2}, "on_each_pair's_order": {"agree": 1, "disagree": 0}, "mean_difference": 1.63, "mean_absolute_difference_as_percent_of_the_mean_size": 173.4, "mean_absolute_difference_in_changes_between_members_as_percent_of_their_mean_size": 25.7}}}, {"quantity": "the adsorption energy, in eV", "methods_and_checks": ["A model of a step in thermal atomic layer etching. Materials and reagents are varied systematically, so this pair needn't be a known or workable etch. A star marks what is bound to the surface. Each gas is the one written molecule, though some would condense or form dimers, as those of Al and Ga do strongly. Plane-wave PAW DFT on slabs in the DFT code, with no zero-point terms. A learned potential proposed the structures, r²SCAN+rVV10 converged them, and any other method is a single point on those. This sort missed our check against the temperatures at which chlorosilanes begin to exchange Cl for F on fluoride powders, which tests only an order. Over 14 cases, the path's highest point over the free reagent in r²SCAN+rVV10 put 16 of 22 like pairs (73%) in the measured order, where the mark was 75% and chance gives 50%. No other reagent or sort of surface was tested. Si(CH₃)₄, which doesn't react, lay above SiCl₄ on 5 of the 5 fluorides that have both values, where the mark was 5 of 6. No single step's measured barrier was found. RPBE has no dispersion term, so can put a state that dispersion binds, as it does a large adsorbed molecule, far too high. The methods' agreement is therefore also counted without it. A search with twice the effort and another seed led DFT to a highest saddle or a product over 0.1 eV lower in 8 of 28 repeated cases (by up to 1.19 eV), and to another sort of outcome in 3. On bare oxides alone, it found a lower one in 4 of 7. "], "members": [{"member": "β-ZrF₄(-111)", "note": "F* + Hacac → acac* + HF. acac is acetylacetonate. Its own record lists a doubt.", "r²SCAN+rVV10": -1.57, "HSE06-D3(BJ)": -1.46, "rev-vdW-DF2": -1.29, "RPBE": -0.13, "ωB97M-V": -1.61}, {"member": "β-ZrF₄(100)", "note": "F* + Hacac → acac* + HF. acac is acetylacetonate. Its own record lists a doubt.", "r²SCAN+rVV10": -1.93, "HSE06-D3(BJ)": -1.74, "rev-vdW-DF2": -1.56, "RPBE": -0.25, "ωB97M-V": -1.98}, {"member": "β-ZrF₄(100) with one added ZrF₄ unit", "note": "F* + Hacac → acac* + HF. acac is acetylacetonate. Its starting surface lies 0.1 eV above its lowest form. Its own record lists a doubt.", "r²SCAN+rVV10": -1.95, "HSE06-D3(BJ)": -1.75, "rev-vdW-DF2": -1.56, "RPBE": 0.05, "ωB97M-V": -2.02}], "agreement": {"margin": 0.03, "all methods but RPBE": {"on_each_member's_sign": {"agree": 3, "disagree": 0}, "on_each_pair's_order": {"agree": 2, "disagree": 0, "too_close_to_tell": 1}}, "all methods": {"on_each_member's_sign": {"agree": 2, "disagree": 1}, "on_each_pair's_order": {"agree": 1, "disagree": 2}}, "HSE06-D3(BJ) against r²SCAN+rVV10": {"on_each_member's_sign": {"agree": 3, "disagree": 0}, "on_each_pair's_order": {"agree": 2, "disagree": 0, "too_close_to_tell": 1}, "mean_difference": 0.167, "mean_absolute_difference_as_percent_of_the_mean_size": 9.2, "mean_absolute_difference_in_changes_between_members_as_percent_of_their_mean_size": 23.7}, "rev-vdW-DF2 against r²SCAN+rVV10": {"on_each_member's_sign": {"agree": 3, "disagree": 0}, "on_each_pair's_order": {"agree": 2, "disagree": 0, "too_close_to_tell": 1}, "mean_difference": 0.347, "mean_absolute_difference_as_percent_of_the_mean_size": 19.1, "mean_absolute_difference_in_changes_between_members_as_percent_of_their_mean_size": 28.9}, "ωB97M-V against r²SCAN+rVV10": {"on_each_member's_sign": {"agree": 3, "disagree": 0}, "on_each_pair's_order": {"agree": 2, "disagree": 0, "too_close_to_tell": 1}, "mean_difference": -0.0533, "mean_absolute_difference_as_percent_of_the_mean_size": 2.9, "mean_absolute_difference_in_changes_between_members_as_percent_of_their_mean_size": 7.9}, "RPBE against r²SCAN+rVV10": {"on_each_member's_sign": {"agree": 2, "disagree": 1}, "on_each_pair's_order": {"agree": 1, "disagree": 1, "too_close_to_tell": 1}, "mean_difference": 1.71, "mean_absolute_difference_as_percent_of_the_mean_size": 93.9, "mean_absolute_difference_in_changes_between_members_as_percent_of_their_mean_size": 147.4}}}, {"quantity": "the reaction energy, in eV", "methods_and_checks": ["A model of a step in thermal atomic layer etching. Materials and reagents are varied systematically, so this pair needn't be a known or workable etch. A star marks what is bound to the surface. Each gas is the one written molecule, though some would condense or form dimers, as those of Al and Ga do strongly. Plane-wave PAW DFT on slabs in the DFT code, with no zero-point terms. A learned potential proposed the structures, r²SCAN+rVV10 converged them, and any other method is a single point on those. This sort missed our check against the temperatures at which chlorosilanes begin to exchange Cl for F on fluoride powders, which tests only an order. Over 14 cases, the path's highest point over the free reagent in r²SCAN+rVV10 put 16 of 22 like pairs (73%) in the measured order, where the mark was 75% and chance gives 50%. No other reagent or sort of surface was tested. Si(CH₃)₄, which doesn't react, lay above SiCl₄ on 5 of the 5 fluorides that have both values, where the mark was 5 of 6. No single step's measured barrier was found. RPBE has no dispersion term, so can put a state that dispersion binds, as it does a large adsorbed molecule, far too high. The methods' agreement is therefore also counted without it. A search with twice the effort and another seed led DFT to a highest saddle or a product over 0.1 eV lower in 8 of 28 repeated cases (by up to 1.19 eV), and to another sort of outcome in 3. On bare oxides alone, it found a lower one in 4 of 7. "], "members": [{"member": "β-ZrF₄(-111)", "note": "F* + Hacac → acac* + HF. acac is acetylacetonate. Its own record lists a doubt.", "r²SCAN+rVV10": -0.4, "HSE06-D3(BJ)": -0.42, "rev-vdW-DF2": -0.25, "RPBE": 0.27, "ωB97M-V": -0.48}, {"member": "β-ZrF₄(100)", "note": "F* + Hacac → acac* + HF. acac is acetylacetonate. The surface after is in the lowest form that was found with the ligand on that atom, and not the path's own. Its own record lists a doubt.", "r²SCAN+rVV10": -1.09, "rev-vdW-DF2": -0.87, "RPBE": 0.03, "HSE06-D3(BJ)": -1.1, "ωB97M-V": -1.19}, {"member": "β-ZrF₄(100) with one added ZrF₄ unit", "note": "F* + Hacac → acac* + HF. acac is acetylacetonate. The surfaces before and after are each in the lowest form that was found with the ligand on that atom, and not the path's own. In that form the metal atom has moved by 1.7 Å, and the value includes that. Any moves count from a rebuilt surface, 0.06 eV below the prepared one in r²SCAN+rVV10, in which the Zr atom has 6 F as neighbours. r²SCAN+rVV10 chose those forms, and in rev-vdW-DF2, RPBE and HSE06-D3(BJ) the path's own starting surface is lower. Its own record lists a doubt.", "r²SCAN+rVV10": -0.83, "rev-vdW-DF2": -1.04, "RPBE": -1.32, "HSE06-D3(BJ)": -1.17, "ωB97M-V": -0.9}], "agreement": {"margin": 0.03, "all methods but RPBE": {"on_each_member's_sign": {"agree": 3, "disagree": 0}, "on_each_pair's_order": {"agree": 2, "disagree": 1}}, "all methods": {"on_each_member's_sign": {"agree": 1, "disagree": 1, "too_close_to_tell": 1}, "on_each_pair's_order": {"agree": 2, "disagree": 1}}, "HSE06-D3(BJ) against r²SCAN+rVV10": {"on_each_member's_sign": {"agree": 3, "disagree": 0}, "on_each_pair's_order": {"agree": 2, "disagree": 1}, "mean_difference": -0.123, "mean_absolute_difference_as_percent_of_the_mean_size": 15.9, "mean_absolute_difference_in_changes_between_members_as_percent_of_their_mean_size": 47.8}, "rev-vdW-DF2 against r²SCAN+rVV10": {"on_each_member's_sign": {"agree": 3, "disagree": 0}, "on_each_pair's_order": {"agree": 2, "disagree": 1}, "mean_difference": 0.0533, "mean_absolute_difference_as_percent_of_the_mean_size": 25.0, "mean_absolute_difference_in_changes_between_members_as_percent_of_their_mean_size": 62.3}, "ωB97M-V against r²SCAN+rVV10": {"on_each_member's_sign": {"agree": 3, "disagree": 0}, "on_each_pair's_order": {"agree": 3, "disagree": 0}, "mean_difference": -0.0833, "mean_absolute_difference_as_percent_of_the_mean_size": 10.8, "mean_absolute_difference_in_changes_between_members_as_percent_of_their_mean_size": 4.3}, "RPBE against r²SCAN+rVV10": {"on_each_member's_sign": {"agree": 1, "disagree": 1, "too_close_to_tell": 1}, "on_each_pair's_order": {"agree": 2, "disagree": 1}, "mean_difference": 0.433, "mean_absolute_difference_as_percent_of_the_mean_size": 98.3, "mean_absolute_difference_in_changes_between_members_as_percent_of_their_mean_size": 233.3}}}]}